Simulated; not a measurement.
{"formula": "Sc2Hf3Fe2", "space_group": "C2/m", "property": "magnetic ordering temperature, exchange couplings and magnons", "method": {"name": "r²SCAN linear response, with a classical Monte Carlo", "program": "The DFT code and UppASD 6.0.2"}, "notes": ["The spins are turned slightly, with all the electrons free to relax, and the energy is mapped on E = −Σ J e·e over pairs of unit vectors, so a positive J favours parallel spins.", "The Curie–Weiss temperature is much rougher than an ordering temperature, and can have the wrong sign where couplings compete.", "A coupling's neighbours are the number of such pairs that an atom of its first site has, on average.", "The values leave out spin–orbit coupling.", "The remaining notes are on the crystal's structure and ground state.", "r²SCAN puts the magnetic metals Cr, Fe and Co too low in energy beside many of their compounds, so one that has been made can seem unstable, most of all where that element is among its competing phases.", "r²SCAN can give a metal moments that are too large, or that the real one lacks, and can choose the wrong order."], "caution": "Some of these results are doubtful; see the notes after them.", "values": {"neel_temperature_K": 283, "mean_field_temperature_K": 414, "curie_weiss_temperature_K": 56, "model_keeps_the_order": true, "magnon_bandwidth_meV": 238, "fastest_magnon_speed_km_per_s": 68, "mean_spins_by_hirshfeld_partitioning_μB": {"Fe": 1.24}, "chief_couplings": [{"pair": "Fe–Fe", "distance_Å": 3.33, "neighbours": 2, "spins": "parallel", "J_meV": 23.8}, {"pair": "Fe–Fe", "distance_Å": 4.07, "neighbours": 1, "spins": "opposed", "J_meV": -2.1}, {"pair": "Fe–Fe", "distance_Å": 4.19, "neighbours": 2, "spins": "opposed", "J_meV": -11.9}, {"pair": "Fe–Fe", "distance_Å": 5.18, "neighbours": 2, "spins": "opposed", "J_meV": -2.0}, {"pair": "Fe–Fe", "distance_Å": 6.51, "neighbours": 1, "spins": "opposed", "J_meV": -7.5}, {"pair": "Fe–Fe", "distance_Å": 6.67, "neighbours": 2, "spins": "parallel", "J_meV": 5.2}]}, "structure": {"cell": {"a": 11.033, "b": 3.334, "c": 8.21, "beta": 116.68}, "sites": [["Sc", "4i", 0.3435, 0, 0.1897], ["Hf", "2a", 0, 0, 0], ["Hf", "4i", 0.1176, 0, 0.4377], ["Fe", "4i", 0.3259, 0, 0.7613]], "relaxed_in": "r²SCAN", "starting_structure": "a calculated one from the Alexandria database"}, "ground_state": {"method": "r²SCAN", "program": "dft", "energy_above_hull_meV_per_atom": 111, "magnetic_order": "antiferromagnetic"}, "notes_on_the_results": {"notes": ["In this calculation it is a metal. The moment on Sc (0.19 μB) counts as induced, and not as a spin. Induced moments are by Hirshfeld's partitioning. The spins of Fe are given the atoms' own moments, by Hirshfeld's partitioning, since the DFT code's figure for the moment that turns with each is much smaller, or of the other sign. The magnons depend on that choice, and are rough.", "All of one atom's couplings add up to: Fe +107 meV. In such a sum each counts as positive where it favours this order. The model fades them out between 12 and 24 Å, and each sum is of the faded ones, though the chief couplings are given whole. In the model, parallel spins lie 46 meV per spin above this order, with the structure held.", "In the model this order is stable against every small turn, so no spiral, canting or other order lies lower.", "The magnons are from linear spin-wave theory without anisotropy. The long waves' speed in the slowest direction couldn't be settled. The higher magnons would be broadened by the electrons' spin flips.", "The response is on a k-mesh of 735 points, with a smearing of 0.1 eV.", "A metal's distant couplings converge slowly. In our test on 142 metals of up to 16 atoms, by the force theorem, a k-mesh 1.5 times as fine, with the couplings faded out by 36 Å, changed the mean-field temperature by a median 1%. It changed those stiffnesses and magnon speeds that we would give as values by a median 3%, and one in ten by over 14%, and it reversed the order's stability against small turns in 9 of the metals."]}, "run_times": {"this_property": ["r²SCAN single point (7 atoms, 108 k-points, spin-polarised, light settings): 25 s on 4 vCPUs (Intel Xeon).", "r²SCAN single point with exchange couplings (7 atoms, 735 k-points, spin-polarised): 46 min on 16 vCPUs (Intel Xeon).", "UppASD, classical Heisenberg Monte Carlo temperature scan with the model's ground state and spin waves (2 spins and 855 couplings per cell, supercells of some thousands of spins): 5.2 min on 2 vCPUs (AMD EPYC).", "Together these used 12 vCPU-hours."]}}